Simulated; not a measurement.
{"what": "Modifying a surface, as before an etch: H replaced by Cl, on Si(100)-(2×1), with one H on each dimer atom", "coverage": "8 exchanges in the cell, which is 6.8 per nm², or 1 for each (1×1) cell of the unreconstructed face", "series": "The coverage changes, through 1, 2, 4, 6 and 8 in the cell.", "method": "Plane-wave PAW DFT in our DFT code, with a smooth cutoff centred on 570 eV, a Γ-centred 3×3 mesh, a dipole correction, and Gaussian smearing of 0.02 eV, extrapolated to zero. Slabs and gases were relaxed in r²SCAN+rVV10. RPBE, rev-vdW-DF2 and HSE06 are single points on the r²SCAN+rVV10 structures and lattice, and of those only rev-vdW-DF2 has dispersion. The cell keeps the untreated lattice, so a modified layer can be strained. Energies have no zero-point, thermal or spin–orbit terms, and none is a barrier. Each slab's energy had a search for lower electronic states, spin-polarised ones included (a lighter one in HSE06). Each gas is the lowest of a few shapes, in each functional's own lowest spin, which needn't be the measured ground state.", "starting_surface": "H₂₄Si₅₆, over 118.2 Å². The slab was cut from the bulk crystal, with 7 atomic layers and an H-capped back. The lowest 2 layers and their H are held. This is the flat monohydride, whereas a wafer that was last cleaned in HF is rougher and richer in H.", "search": "Basin hopping with short anneals, on the learned potentials PET-MAD-XS and PET-MAD-S (1.6), which have no spin, tried 9,779 structures, with the added atoms on the surface, in its bonds and beneath it. The lowest structures on like materials, from other starting surfaces, at a lower coverage (repeated at other sites) and with other added elements were also tried here, first on a learned potential. The surface's own atoms could move, but none was added or lost beyond the exchange, which fixes only the net composition. A structure didn't count if a molecule had come off (but for a hydride that hydrogen bonds hold), if two like added atoms had bonded, if one lay among the held atoms, or if it stood over 6 Å above the starting top. DFT calculated 3 of them and relaxed 2, with PET-MAD-S choosing the optimiser's steps. The lowest in this cell needn't be the real surface's form, nor one that it can reach.", "known_errors": "This kind's check against measurements passed for structures, and missed for energies and levels. In r²SCAN+rVV10, 25 bond lengths of adatoms on metals, Si and Ge were off by a mean 1.3% (0.03 Å), and the commonest site was right in all 30 layers, though for I on Ni(100) the lowest structure was a rebuilt one, and not the measured overlayer. It overbound H, O, Cl and I on metals by a mean 12% of the bond to the free atom (0.41 eV in 14 cases, against a mark of 8%), and by 28% in the four with a halogen. On those 14, rev-vdW-DF2 erred by 12% and RPBE by 5%. They take the lowest calculated coverage, which can be below the measured one. In r²SCAN+rVV10, eight changes of a work function, ionisation energy or electron affinity were off by a mean 38% (0.51 eV, against a mark of 25%), and 11 of 12 measured signs were right. The largest error was 87% (2.6 eV), for O on diamond, where the search found a rebuilt layer that the real surface needn't have. No binding energy was checked on a semiconductor. Against nine measured enthalpies of reactions among main-group gases, the bare electronic energies were off by a mean 2% (0.16 eV) in r²SCAN+rVV10, 8% in RPBE, 5% in rev-vdW-DF2 and 2% in HSE06. Against four of tungsten's fluorides, which also lack spin–orbit coupling, r²SCAN+rVV10 overbound by a mean 7% (0.9 eV). Removal energies haven't been checked against measurements, and aren't etch rates. They can jump by several eV between coverages, with how well the hole heals. Of about 1,600 whose remaining atoms another calculation also reached, a fifth were over 10% lower with the rest in its lowest known form. RPBE's removal energies can be far below the others'. In one test each on Si, TiN and HfO₂, relaxing the slabs in RPBE at its own volume raised them by 1, 5 and 19% (up to 0.65 eV), which closed under a fifth of that difference. A second search, twice as hard and from another seed, ended over 0.05 eV a cell above or below the first in 3 of 78 plain overlayers, and in 33 of 76 rebuilt layers. Those 33 differed by a median 3% of the mean reaction energy (0.04 eV), and four by over 10%. On the same structures and one k-point, VASP differed from our DFT code by a mean 0.7% in both 173 reaction energies (0.01 eV) and 100 removal energies (0.03 eV).", "lowest_structure_in_r²SCAN+rVV10": "The added atoms lie on the surface, and break none of its back bonds.", "reaction_energies_eV (negative is downhill)": [{"reaction": "H(surface) + HCl(g) → Cl(surface) + H₂(g)", "mean_from_the_starting_surface": {"r²SCAN+rVV10": -0.81, "RPBE": -0.57, "rev-vdW-DF2": -0.81, "HSE06": -0.6}, "methods_on_its_sign": "they agree", "mean_from_6_to_8_in_the_cell": {"r²SCAN+rVV10": -0.77, "RPBE": -0.5, "rev-vdW-DF2": -0.77, "HSE06": -0.54}}, {"reaction": "H(surface) + 1/2 Cl₂(g) → Cl(surface) + 1/2 H₂(g)", "mean_from_the_starting_surface": {"r²SCAN+rVV10": -1.77, "RPBE": -1.48, "rev-vdW-DF2": -1.67, "HSE06": -1.58}, "methods_on_its_sign": "they agree"}], "taking_off_an_atom": {"about": "The energy to take one atom of the surface into the gas, alone or with ligands from within 5 Å. PET-MAD-S ranked up to 12 unlike atoms that have enough within that reach, mostly with only their own and the nearest others, and DFT relaxed what the easiest of those left behind. That had no further search, so each value is an upper bound on its reaction's energy in this cell. A lone atom was taken from a modified site. Bonds and moves are net changes, since a like atom can drop into the hole. Only these products were tried.", "from_this_surface": [{"leaves_as": "SiCl(g)", "its_unpaired_electrons_in_r²SCAN+rVV10": 1, "energy_eV": {"r²SCAN+rVV10": 6.22, "RPBE": 5.04, "rev-vdW-DF2": 5.73, "HSE06": 5.99}, "methods_on_the_sign": "they agree", "bonds_cut": {"Si–Si": 3}, "its_ligands": "It had 1 of its 1 ligand already.", "atoms_tried": 2, "largest_move_of_the_rest_Å": 0.56, "with_the_rest_in_its_lowest_known_form": {"about": "Another calculation reached a lower structure of the remaining atoms, from another starting surface on the same held atoms. Getting there from this one may take several hops, which weren't calculated.", "energy_eV": {"r²SCAN+rVV10": 6.12, "RPBE": 5.23, "rev-vdW-DF2": 5.67, "HSE06": 6.02}}}, {"leaves_as": "SiCl₂(g)", "its_unpaired_electrons_in_r²SCAN+rVV10": 0, "energy_eV": {"r²SCAN+rVV10": 5.6, "RPBE": 4.0, "rev-vdW-DF2": 4.84, "HSE06": 5.15}, "methods_on_the_sign": "they agree", "bonds_cut": {"Si–Si": 3, "Si–Cl": 1}, "its_ligands": "It had 1 of its 2 ligands, and took 1 from other atoms.", "atoms_tried": 2, "largest_move_of_the_rest_Å": 0.42}, {"leaves_as": "SiCl₄(g)", "its_unpaired_electrons_in_r²SCAN+rVV10": 0, "energy_eV": {"r²SCAN+rVV10": 5.92, "RPBE": 4.32, "rev-vdW-DF2": 5.4, "HSE06": 5.4}, "methods_on_the_sign": "they agree", "bonds_cut": {"Si–Si": 3, "Si–Cl": 3}, "its_ligands": "It had 1 of its 4 ligands, and took 3 from other atoms.", "atoms_tried": 1, "largest_move_of_the_rest_Å": 0.59}], "from_the_starting_surface": [{"leaves_as": "SiH(g)", "its_unpaired_electrons_in_r²SCAN+rVV10": 1, "energy_eV": {"r²SCAN+rVV10": 6.92, "RPBE": 6.04, "rev-vdW-DF2": 6.48, "HSE06": 6.86}, "methods_on_the_sign": "they agree", "bonds_cut": {"Si–Si": 3}, "its_ligands": "It had 1 of its 1 ligand already.", "atoms_tried": 3, "largest_move_of_the_rest_Å": 1.04, "with_the_rest_in_its_lowest_known_form": {"about": "Another calculation reached a lower structure of the remaining atoms, by taking SiI off the surface with H replaced by I (1 in the cell). Getting there from this one may take several hops, which weren't calculated.", "energy_eV": {"r²SCAN+rVV10": 6.76, "RPBE": 5.9, "rev-vdW-DF2": 6.31, "HSE06": 6.73}}}]}, "the_modified_layer": {"about": "All in r²SCAN+rVV10, as means over each group. For the surface's own atoms, two numbers are the values before and after the modification. Bonds are judged by distance. A back bond joins two of the starting surface's atoms, other than H and terminal groups, and counts as broken once it's 25% longer or another atom has gone into it. ICOHP (more negative for a stronger covalent bond, and not a bond energy) and the bond order ICOBI come from our DFT code's own, still provisional projection, and compare only between bonds of the same elements. Bader's charges are left out where their basins are in doubt. Löwdin's depend on the projection, and show only trends.", "added_atoms": [{"atoms": "8 Cl, bonded to 1 Si", "height_over_those_Å": 1.93, "Bader_charge_e": -0.76, "Löwdin_charge_e": -0.19, "Cl–Si": {"length_Å": 2.058, "ICOHP_eV": -7.25, "ICOBI": 0.91}}], "lowest_and_highest_added_atom_over_the_starting_top_Å": [0.53, 0.53], "mean_distance_to_the_nearest_like_added_atom_Å": {"Cl": 3.82}, "the_surface's_atoms": [{"atoms": "8 Si, bonded to 1 Cl of the added atoms", "rise_Å": -0.01, "Bader_charge_e": [0.68, 0.74], "change_of_Löwdin_charge_e": 0.22, "back_bonds_an_atom": {"before": 3.0, "kept": 3.0}, "kept_back_bonds": {"to": "Si", "length_Å": [2.373, 2.377], "ICOHP_eV": [-5.35, -5.29], "ICOBI": [0.934, 0.875]}}], "broken_back_bonds_in_the_cell": 0}, "levels_eV": {"about": "The edges are the highest filled and lowest empty levels on the mesh, from the vacuum over the top face. The whole slab's are often states of its untreated back. They are a thin slab's, which may be surface states, and aren't the bulk's ionisation energy or electron affinity.", "edges": {"r²SCAN+rVV10": {"before": {"whole_slab": [-5.22, -3.77]}, "after": {"whole_slab": [-6.19, -4.91]}}, "HSE06": {"before": {"whole_slab": [-5.46, -3.59]}, "after": {"whole_slab": [-6.52, -4.8]}}}, "rise_of_the_vacuum_level_over_the_held_atoms'_potential": {"r²SCAN+rVV10": 1.07, "RPBE": 1.0, "rev-vdW-DF2": 1.02, "HSE06": 1.16}}, "other_structures": {"others_that_r²SCAN+rVV10_relaxed_to_within_0.01_to_0.2_eV_a_cell": 0}, "structure": {"about": "Relaxed in r²SCAN+rVV10, in Cartesian Å, and without its 52 deepest atoms.", "cell": [[10.872, 0.0, 0.0], [0.0, 10.872, 0.0], [0.0, 0.0, 30.0]], "added": ["Cl 2.71 0.00 12.87", "Cl 10.87 8.16 12.87", "Cl 5.43 2.72 12.87", "Cl 8.15 5.44 12.87", "Cl 8.16 10.86 12.87", "Cl 5.44 8.14 12.87", "Cl 2.73 5.43 12.87", "Cl 0.01 2.71 12.87"], "others": ["Si 2.22 0.50 10.94", "Si 4.93 3.22 10.94", "Si 7.65 5.94 10.94", "Si 10.37 8.66 10.94", "Si 5.94 7.65 10.94", "Si 8.66 10.37 10.94", "Si 3.22 4.93 10.94", "Si 0.50 2.21 10.94", "Si 4.14 6.73 9.72", "Si 6.86 9.45 9.72", "Si 9.58 1.29 9.72", "Si 1.42 4.01 9.72", "Si 1.29 9.58 9.72", "Si 4.01 1.42 9.72", "Si 9.45 6.86 9.72", "Si 6.73 4.14 9.72", "Si 0.00 5.44 8.47", "Si 2.72 8.15 8.47", "Si 5.44 10.87 8.47", "Si 8.15 2.72 8.47"]}, "run_times": ["r²SCAN+rVV10 relaxation of the starting surface in our DFT code, with other functionals' single points (80 atoms): 309 s on 16 vCPUs (AMD EPYC).", "r²SCAN+rVV10 relaxations of a gas in our DFT code, with other functionals' single points, 7 runs (2 to 5 atoms): 29 to 682 s each on 8 vCPUs (AMD EPYC).", "relaxations with the treatment undone, on the learned potential PET-MAD-S (1.6): 124 s on 16 vCPUs (AMD EPYC).", "r²SCAN+rVV10 relaxations of the surfaces that products leave behind, in our DFT code, with other functionals' single points, 3 runs (75 to 78 atoms): 731 to 6,182 s each on 16 vCPUs (AMD EPYC).", "HSE06 single points in our DFT code, from r²SCAN+rVV10's states, 2 runs (80 atoms): 49 to 69 s each on one H200.", "a look for atoms to remove, on the learned potential PET-MAD-S (1.6): 27 s on 16 vCPUs (AMD EPYC).", "basin hopping on the learned potentials PET-MAD-XS and PET-MAD-S (1.6), 2 runs (80 atoms): 1,225 to 1,777 s each on 16 vCPUs (AMD EPYC).", "r²SCAN+rVV10 relaxations of a coverage's candidates in our DFT code, with other functionals' single points (80 atoms): 724 s on 16 vCPUs (AMD EPYC).", "relaxations with a learned potential, and not DFT, 3 runs (80 atoms): 1 s each on one shared H100."]}